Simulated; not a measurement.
{"formula": "HgInF6", "space_group": "P-1", "property": "relaxed structure and formation energy", "method": {"name": "r²SCAN", "program": "dft", "known_error": "On oxides and halides in our tests, it missed measured formation enthalpies by 0.07 eV per atom and volumes by 1% on average. Its competing phases and elements may have used any of our builds. Put on one zero, their energies agreed within 0.13 meV per atom in nine of ten, but about one magnetic run in fifty ended in another state."}, "notes": ["The values with spin–orbit coupling rest on a further run, with no atom moved and the spins started along c. All the others leave it out.", "The hull is built from a list of measured and predicted phases of these elements, in the same method. Most of those were relaxed by a learned potential and then loosely by DFT, which in a few left the potential's cell as it was.", "A label such as F1 counts that element's sites, in the structure's order.", "Our list of phases has no other structure of this formula, so none was compared.", "Its gap is called direct or indirect in the zone of the magnetic cell, which is twice as large as the crystal's primitive cell and folds its bands.", "r²SCAN can choose the wrong magnetic order, or give one to a crystal that really has none."], "values": {"formation_energy_eV_per_atom": -1.962, "energy_above_hull_meV_per_atom": 77, "cohesive_energy_eV_per_atom": 2.98, "band_gap_eV": 0.62, "gap_is_direct": false, "least_direct_gap_eV": 0.72, "density_g_per_cm3": 5.99, "volume_Å3_per_atom": 14.88, "magnetic_order": "antiferromagnetic", "kind_of_order_is_decided_in_this_method": true, "net_moment_μB_per_formula_unit": 0.0, "formation_energy_with_spin_orbit_eV_per_atom": -1.966, "band_gap_with_spin_orbit_eV": 0.63, "dimensions_of_bonding": 3, "is_polar": false, "nearest_neighbours_Å": {"In–F": 2.0, "Hg–F": 2.09}, "neighbours": {"Hg": "6 F (4 at 2.09 and 2 at 2.37 Å)", "In": "6 F (2 at 2.00 and 4 at 2.13 Å) [InF₆ octahedron]", "F1": "1 Hg at 2.09 Å and 1 In at 2.13 Å (Hg–F–In 137°)", "F2": "1 Hg at 2.09 Å and 1 In at 2.13 Å (Hg–F–In 132°)", "F3": "1 In at 2.00 Å and 1 Hg at 2.37 Å (In–F–Hg 134°)"}, "shortest_distances_of_other_pairs_Å": {"Hg–In": 3.86}, "lowest_mixture_of_other_formulas": [{"formula": "InF3", "space_group": "R-3c", "share_of_atoms": 0.5, "formation_energy_eV_per_atom": -2.804, "structure_is_from": "the Materials Project"}, {"formula": "HgF4", "space_group": "P2_1/c", "share_of_atoms": 0.312, "formation_energy_eV_per_atom": -1.067, "structure_is_from": "our own calculations"}, {"formula": "HgF2", "space_group": "Fm-3m", "share_of_atoms": 0.188, "formation_energy_eV_per_atom": -1.614, "structure_is_from": "the Materials Project"}], "energy_above_that_mixture_meV_per_atom": 77}, "structure": {"cell": {"a": 5.09, "b": 5.224, "c": 5.769, "alpha": 89.07, "beta": 65.05, "gamma": 61.58}, "sites": [["Hg", "1a", 0, 0, 0], ["In", "1g", 0, 0.5, 0.5], ["F", "2i", 0.146, 0.1068, 0.254], ["F", "2i", 0.1747, 0.2379, 0.7464], ["F", "2i", 0.4631, 0.4295, 0.2683]], "relaxed_in": "r²SCAN", "before_relaxation": {"source": "a calculated one from the Alexandria database", "space_group": "P-1", "cell": {"a": 5.339, "b": 5.382, "c": 5.893, "alpha": 89.46, "beta": 63.57, "gamma": 61.6}, "sites": [["Hg", "1a", 0, 0, 0], ["In", "1g", 0, 0.5, 0.5], ["F", "2i", 0.1416, 0.1118, 0.2527], ["F", "2i", 0.1596, 0.2457, 0.7447], ["F", "2i", 0.4647, 0.4154, 0.2678]]}}, "notes_on_the_results": {"notes": ["DFT reaches this structure both by itself and after a learned potential has taken the relaxation's first steps. No distortion of lower symmetry was looked for, except any that an order of spins or orbitals brings, so the crystal may be unstable against one.", "Through its 6 F, Hg shares corners with 6 In. Through its 6 F, In shares corners with 6 Hg.", "The formation energy is relative to solid Hg, tetragonal In and F₂ molecules.", "At its size, the gap in r²SCAN is typically 20 to 40% too narrow, by our tests, and can be under half the real one."]}, "run_times": {"relaxation_and_ground_state": ["The learned potential PET-MAD, first guess at the structure, which DFT may not use (8 atoms): 15 s on 4 vCPUs (AMD EPYC).", "r²SCAN single point, 9 runs (8 atoms): from 11 s (100 k-points, light settings) to 31 s (100 k-points, spin-polarised) on 4 vCPUs (Intel Xeon), summing to 3.1 min.", "r²SCAN single point, 9 runs (spin-polarised): from 4 s (16 atoms, 60 k-points, light settings) to 27 s (8 atoms, 384 k-points) on 16 vCPUs, summing to 2.1 min.", "r²SCAN relaxation, 5 runs (spin-polarised): from 7 s (8 atoms, 336 k-points, 2 steps) to 36 s (8 atoms, 180 k-points, 11 steps) on 16 vCPUs, summing to 1.8 min.", "r²SCAN single point with band energies, 3 runs (16 atoms, spin-polarised): from 11 s (60 k-points, bands at 15 k-points) to 46 s (160 k-points, bands at 68 k-points) on 16 vCPUs, summing to 71 s.", "r²SCAN+SOC single point with band energies (16 atoms, 60 k-points, bands at 15 k-points): 43 s on 16 vCPUs (Intel Xeon).", "Together these used 1.8 vCPU-hours."]}}